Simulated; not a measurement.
{"formula": "Sc3As2", "space_group": "Pnma", "property": "optical response and colour of a metal", "method": {"name": "r²SCAN", "program": "dft", "known_error": "In our tests on 21 metals, its reflectance near 633 nm missed the measured one by 4 percentage points in the median, but by 19 to 28 in copper, TiN and AuAl₂, and in an earlier test by 38 in VN."}, "notes": ["The spectrum is that of independent particles, without local fields or spin–orbit coupling. The free electrons' damping isn't calculated, but taken as 0.1 eV. The transitions between bands are smeared by 0.1 eV, and their lifetimes, which would smooth peaks and dips, are left out.", "A reflectance is a flat surface's at normal incidence, and the colour is that of its mirror reflection in daylight. They and ε are means over polarisations. The film is free-standing and has that mean ε, and the sunlight is AM1.5G. The sphere is far smaller than the wavelength, and a value for a range is a mean over photon energy. The dip is the lowest clear local minimum from 390 to 750 nm, and its place is only rough.", "These are the figures of the magnetic order that is given, and can change much with that order. The plasma energy and colour can be far off if the moments are false.", "The lowest plasmon is taken as the first energy at which ε₁ rises through zero with an ε₂ under 2, or under 5 if that zero is sharp. The strongest peak of energy loss can lie far higher. Over 8 eV ε₁ often grazes zero, so the plasmon can be many eV wide, and another zero could have counted. Its energy hasn't been tested against measurement.", "The remaining notes are on the crystal's structure and ground state.", "A real form can lie above another if it is made at high pressure or temperature. DFT can also misrank two forms, as r²SCAN puts rutile above anatase, and hcp Co above bcc."], "caution": "The crystal's structure or ground state is in some doubt; see the notes after the results.", "values": {"unscreened_plasma_energy_of_free_electrons_eV": 1.91, "least_unscreened_plasma_energy_over_polarisations_eV": 1.53, "polarisation_of_plasmon_and_onset": "along b", "lowest_plasmon_eV": 16.65, "interband_onset_eV": null, "reflectance_percent": {"450 nm": 40, "550 nm": 35, "633 nm": 32, "650 nm": 32}, "permittivity_at_633_nm": {"ε1": 6.6, "ε2": 7.6}, "dip_in_reflectance": {"wavelength_nm": 630, "reflectance_percent": 32}, "interband_ε2": {"0.5 eV": 37, "0.75 eV": 19, "1 eV": 16, "1.25 eV": 12, "1.5 eV": 12, "2 eV": 7.5, "3 eV": 12, "5 eV": 9.3}, "colour_CIELAB": {"L*": 66, "a*": -2, "b*": -6, "C*": 6}, "sunlight_absorbed_by_an_opaque_piece_percent": 60, "daylight_through_a_10_nm_film_percent": 42, "width_of_hyperbolic_range_eV": 0.0, "absorption_of_a_small_sphere_in_water_um2_per_um3": {"400 to 700 nm": 12, "700 to 1350 nm": 7.8}, "mean_interband_ε2_from_800_to_2500_nm": 17}, "structure": {"cell": {"a": 10.419, "b": 3.827, "c": 10.317}, "sites": [["Sc", "4c", 0.0474, 0.25, 0.1333], ["Sc", "4c", 0.2243, 0.25, 0.7972], ["Sc", "4c", 0.3715, 0.25, 0.0635], ["As", "4c", 0.3134, 0.25, 0.4962], ["As", "4c", 0.4864, 0.25, 0.8219]], "relaxed_in": "r²SCAN", "starting_structure": "a measured one from the Crystallography Open Database"}, "ground_state": {"method": "r²SCAN", "program": "dft", "energy_above_hull_meV_per_atom": 9, "magnetic_order": "ferromagnetic", "kind_of_order_is_decided_in_this_method": false}, "notes_on_the_results": {"notes": ["The free electrons' plasma energy is 1.91 eV (1.5 along a, 2.3 along b and 1.8 along c). The plasmon is given for light polarised along b, where the crystal conducts best. That polarisation's ε₁ first rises through zero at 0.97 eV, but with an ε₂ of 15 that is too damped to count as a plasmon. The lowest zero that is sharp, or has little loss, is the plasmon at 16.65 eV.", "Up to 8 eV, the mean ε₂ of the transitions between bands has a local peak of 13 at 2.9 eV. For light polarised along b, the ε₂ of the transitions between bands is already over 1 at 0.3 eV, the lowest energy that is looked at, so no onset is given. A clear window, in which it stays under 1 just above the plasmon, is looked for only where the plasmon lies under 5 eV.", "At 633 nm, depending on the polarisation, it reflects 31% along a, 33% along b and 32% along c, a contrast of 3 points by the unrounded values.", "Between 0.5 and 5 eV, a small sphere of it in water absorbs with its most prominent peak at 1.80 eV, where its cross-section for each volume is 11 μm² per μm³ and ε is 3.4 + 9.0i for the polarisation that absorbs most. By 5 eV that cross-section has risen further, to 49. The sphere's plasmon needs ε₁ near −3.5 and a small ε₂.", "From 5.06 eV to 6.38 eV, ε₁ is negative for one polarisation and positive for another, and that is the widest of several such stretches. But to count as hyperbolic it has to be larger in size than ε₂ in both, and no such range is 0.05 eV wide. Within that stretch it comes nearest at 6.00 eV, where ε is 0.54 + 7.4i along a, 0.75 + 8.1i along b and −0.95 + 7.6i along c.", "The remaining notes are on the crystal's structure and ground state.", "The crystal lies 9 meV per atom above another structure of this formula, one from the Materials Project in space group Pnma too but with its atoms arranged differently.", "The magnetic order is undecided, since the lowest states are too close to rank with confidence. DFT often gives a metal weak moments that the real one lacks, so this one's may not be real."]}, "run_times": {"this_property": ["r²SCAN single point with independent-particle optics (20 atoms, 240 k-points, 177 empty bands, spin-polarised): 92 min on 16 vCPUs (AMD EPYC)."]}}